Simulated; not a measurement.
{"formula": "K2Na4Co2O5", "space_group": "P4_2/mnm", "property": "electric field gradients and quadrupole couplings", "method": {"name": "r²SCAN+U (U = 2.3 eV on Co)", "program": "dft", "known_error": "In our tests on 74 crystals, none a known magnet or with a U, 83 quadrupole couplings lay typically 10% from the measured ones, but small ones can be far off, and in four salts with nearly degenerate d orbitals Fe's Mössbauer splittings were mostly 1.6 to 3 times too large."}, "notes": ["The gradients are for atoms at rest. Vzz is the tensor's principal value of largest size. A coupling is the size of eQVzz/h, for the isotope's tabulated quadrupole moment Q (Stone, IAEA, INDC(NDS)-0833, 2021). A site's number counts its element's sites in the structure's order.", "The gradients are those of the magnetic state, whose order, uneven filling of the orbitals or slight distortion can give a site a gradient or an asymmetry that the structure's symmetry forbids. Where it makes a site's atoms differ, the largest is given. An NQR line leaves out the hyperfine field of that order, which would split it.", "The remaining notes are on the crystal's structure and ground state.", "In our tests on oxides, the gap in r²SCAN with a U missed measured ones by 0.5 eV on average, and was about as often too wide as too narrow.", "r²SCAN+U can choose the wrong magnetic order, or give one to a crystal that really has none."], "caution": "Some of these results are doubtful; see the notes after them.", "structure": {"cell": {"a": 6.289, "c": 10.316}, "sites": [["K", "4f", 0.3042, 0.3042, 0], ["Na", "4d", 0, 0.5, 0.25], ["Na", "4e", 0, 0, 0.2207], ["Co", "4g", 0.2139, 0.7861, 0], ["O", "2a", 0, 0, 0], ["O", "8j", 0.2158, 0.2158, 0.3358]], "relaxed_in": "r²SCAN+U (U = 2.3 eV on Co)", "starting_structure": "a measured one from the Crystallography Open Database"}, "values": {"sites": {"K": {"Vzz_1e21_V_per_m2": -2.18, "asymmetry": 0.9, "isotope": "39K", "quadrupole_coupling_size_MHz": 3.18, "highest_NQR_line_MHz": 1.79}, "Na1": {"Vzz_1e21_V_per_m2": 1.6, "asymmetry": 0.0, "Vzz_axis": "along c", "isotope": "23Na", "quadrupole_coupling_size_MHz": 4.03, "highest_NQR_line_MHz": 2.02}, "Na2": {"Vzz_1e21_V_per_m2": 1.24, "asymmetry": 0.24, "Vzz_axis": "at right angles to c", "isotope": "23Na", "quadrupole_coupling_size_MHz": 3.13, "highest_NQR_line_MHz": 1.58}, "Co": {"Vzz_1e21_V_per_m2": 4.14, "asymmetry": 0.52, "isotope": "59Co", "quadrupole_coupling_size_MHz": 42.1, "highest_NQR_line_MHz": 8.76}, "O1": {"Vzz_1e21_V_per_m2": 6.14, "asymmetry": 0.37, "isotope": "17O", "quadrupole_coupling_size_MHz": 3.8, "highest_NQR_line_MHz": 1.11}, "O2": {"Vzz_1e21_V_per_m2": 2.4, "asymmetry": 0.84, "isotope": "17O", "quadrupole_coupling_size_MHz": 1.48, "highest_NQR_line_MHz": 0.402}}}, "ground_state": {"method": "r²SCAN+U", "program": "dft", "energy_above_hull_meV_per_atom": 0, "magnetic_order": "antiferromagnetic"}, "notes_on_the_results": {"notes": ["Where the asymmetry is near 1, Vzz's sign and axis say little.", "The remaining notes are on the crystal's structure and ground state.", "The lowest calculated mixture of competing phases rests on the fitted energy of Co, with which that metal's compounds are usually off by 0.1 eV for each of its atoms, and seldom by over 0.3. Alloys and other metal-rich compounds of Co are left out in r²SCAN+U, and one of them might lower the mixture.", "The electrons with a U may settle in several states, and this is the lowest that a search found in this cell."]}, "run_times": {"this_property": ["r²SCAN+U single point with electric field gradients (26 atoms, 100 k-points, spin-polarised): 61 s on 16 vCPUs (AMD EPYC)."]}}